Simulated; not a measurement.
{"formula": "Tl2NpI2Br4", "space_group": "C2/m", "property": "effective masses", "method": {"name": "r²SCAN+rVV10 without spin–orbit coupling or phonons, as the bare bands' conductivity masses, averaged over each edge's carriers at 300 K", "program": "The DFT code and BoltzTraP2 26.3.1"}, "notes": ["A carrier's mass is the harmonic mean over directions.", "The distance to the next band is the least at one k-point, among the states within 0.1 eV of the edge.", "The masses are averaged over magnetic domains.", "The moments are held in their order, which a real crystal may have lost at 300 K. Another order, even of nearly the same energy, can halve or double a heavy mass.", "In reality an actinide's 5f bands are much changed by spin–orbit coupling and by correlation, which are left out, so the figures for any edge that is made of them are only a rough guide.", "The remaining notes are on the crystal's structure and ground state.", "A partly filled 5f shell has several states in r²SCAN, and a calculation can end in one that is up to 0.1 eV per atom above the lowest, with another gap and another ranking of the magnetic orders.", "The ground state's moments on neptunium are the spins alone, without the orbital moments that spin–orbit coupling brings. The real moments on neptunium, and their order, may be quite different, or they may vanish.", "r²SCAN puts the filled 5f levels of neptunium too high and the empty ones too low, so the real gap may be much wider than r²SCAN's, as it was by 1.5 to 2 eV in our tests of three dioxides.", "With spin–orbit coupling a gap in r²SCAN+rVV10 is usually too narrow, so it needn't be nearer the real one than the gap without.", "r²SCAN+rVV10 can choose the wrong magnetic order, or give one to a crystal that really has none."], "caution": "Some of these results are doubtful; see the notes after them.", "structure": {"cell": {"a": 13.86, "b": 7.526, "c": 7.677, "beta": 124.63}, "sites": [["Tl", "4i", 0.243, 0, 0.7902], ["Np", "2a", 0, 0, 0], ["I", "4i", 0.2563, 0, 0.3467], ["Br", "8j", 0.0432, 0.2538, 0.7942]], "relaxed_in": "r²SCAN+rVV10", "starting_structure": "a calculated one from the Alexandria database"}, "values": {"electron_mass_mₑ": 13, "electron_masses_by_direction_mₑ": {"at 2° from the normal to the bc plane": 8.7, "at 2° from c": 17, "along b": 18}, "electron_density_of_states_mass_mₑ": 10, "effective_density_of_conduction_states_at_300_K_per_cm3": 8.5e+20, "distance_to_the_next_conduction_band_of_its_spin_eV": 0.03, "hole_mass_mₑ": 4.6, "hole_masses_by_direction_mₑ": {"at 5° from the normal to the ab plane": 3.7, "along b": 4.7, "at 5° from a": 6.0}, "hole_density_of_states_mass_mₑ": 4.3, "effective_density_of_valence_states_at_300_K_per_cm3": 2.3e+20, "distance_to_the_next_valence_band_of_its_spin_eV": 0.04}, "ground_state": {"method": "r²SCAN+rVV10", "program": "dft", "energy_above_hull_meV_per_atom": 27, "magnetic_order": "antiferromagnetic"}, "notes_on_the_results": {"notes": ["The gap of these bands, 1.49 eV, is well under HSE06's, 2.55, so their edges may be other states than the real ones, or have other shapes.", "The magnetic cell is twice as large as the crystal's primitive cell. That folds the bands, so the next band can be the same one, brought from another wavevector."], "on_the_method": {"known_error": "We have no test on magnets or on bands as narrow as its electrons' and holes', whose masses depend strongly on the functional, and whose real carriers often hop as small polarons."}}, "run_times": {"this_property": ["r²SCAN+rVV10 single point with band energies, 5 runs (18 atoms, 64 k-points, spin-polarised): from 5.8 min (bands at 32 k-points) to 10 min (bands at 294 k-points) on 16 vCPUs (Intel Xeon), summing to 41 min.", "BoltzTraP2, band interpolation and Boltzmann transport (18 atoms, 20 bands, 332 irreducible k-points): 6 s on 4 vCPUs (Intel Xeon).", "Together these used 11 vCPU-hours."]}}